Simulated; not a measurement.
{"material": "amorphous Ge₀.₇Zr₀.₃O₂ on monolayer WS₂", "family": "amorphous insulators on monolayer channels", "design": {"channel": "WS2", "host": "Ge", "guest": "Zr", "share": 0.3, "nitrogen": 0}, "what": "one periodic stack of amorphous Ge₀.₇Zr₀.₃O₂ and monolayer WS₂, with two interfaces", "formula": "W12Zr12Ge28H8O84S24", "method": "A stack is periodic, with one perfect trigonal prismatic sheet of 12 formula units between the two faces of a film of the insulator. The film was melted and quenched alone by the learned potential PET-MAD, with every mass set to 25 u, and four hydrogens on each face, which extra anions balance (two H₂O in an oxide). Restraints kept it within 21 Å, the anions apart, and each hydrogen on an anion near its face. That potential, with D3's dispersion, laid the sheet on the film and set the stack's height. Then r²SCAN+rVV10 relaxed its atoms for up to about eight steps at Γ, and r²SCAN at one other k-point lined up the sheet and the film's middle by the potentials at their atoms. The insulator's edges are medians over 6 cells of the glass alone, which PET-MAD quenched and r²SCAN relaxed. They are from PBE0 with 1/ε∞ of exact exchange, in one snapshot of PET-MAD's zero-point and 300 K vibrations. The sheet is cut from the 2H crystal, as r²SCAN+rVV10 relaxes that. Its edges are the free sheet's in HSE06, each moved as spin–orbit coupling moves r²SCAN's. The code is our DFT code, but for the crystal, the spin–orbit shifts and the glass's ε∞, which are VASP's.", "check_against_measurements": {"summary": "This method failed its check, against 20 barriers for holes by photoemission on MoS₂ and WS₂ of one or more layers. A change of insulator was 1.31 eV off (root mean square), where 0.5 was allowed and predicting no change gives 1.28. The values were 1.0 eV off, and the worst, one each of TiO₂ and ZnO, 2.5 eV. Three changes of channel on silica were 0.95 eV off, against 0.57. Six conduction edges by internal photoemission were from 0.4 eV too low to 1.4 eV too high. These figures are from before hydrogen was tethered to the anions in the melt. The channel's gap, which the barrier for electrons subtracts, is unchecked, as are the density, the permittivity and the bonds.", "properties": {}}, "caveats": ["The barriers rest on the dipoles of the film's faces, which the potential and the assumed amount of hydrogen set, and the standard errors leave that out. The potential feels no long-range field, and nothing keeps a film unpolarised. So a stack's barriers are for the film's middle, between faces whose own can differ by 2 eV. An insulator that is grown on a sheet may meet it quite differently, and its screening of the sheet's gap isn't included.", "A stack has a gap if r²SCAN gives it over 0.3 eV at its one k-point. The others are averaged in, and the mean is unsound if they are the majority.", "By our own rule, a cell is partly crystallised if its cations' strongest Bragg peak is over half a perfect crystal's. Glassy ones have 0.15 to 0.4 of it, and some lie between.", "The hybrid's gaps of these glasses can miss those of real films by about 2 eV either way. Silica's is 9.9 eV against a measured 8.9 (Afanas'ev and Stesmans, 2000).", "The quick quench leaves defects in some films, such as molecules of water, or silicon with under four anions."], "this_stack": {"electron_barrier_ev": 0.416, "hole_barrier_ev": 3.836, "r2scan_gap_at_one_k_point_ev": 2.182}, "mean_of_all_stacks": {"electron_barrier_ev": 0.662, "hole_barrier_ev": 3.59, "percent_with_a_gap": 100.0}, "partly_crystallised": false, "strongest_bragg_peak_of_the_cations": 0.233, "closest_pair_across_without_hydrogen": {"atoms": "S–O", "angstrom": 2.88}, "hydrogens_on_no_anion": 0, "quench_ps": 14.7, "structure_from_learned_potential": {"lattice_angstrom": [[10.97, 0.0, 0.0], [-5.485, 9.5, 0.0], [0.0, 0.0, 27.171]], "sites_fractional": [["W", 0.1503, 0.6457, 0.0511], ["S", 0.8165, 0.3131, 0.993], ["S", 0.8155, 0.3115, 0.1072], ["W", 0.3175, 0.9783, 0.0512], ["S", 0.9829, 0.6456, 0.9941], ["S", 0.9827, 0.6449, 0.1086], ["W", 0.1497, 0.1455, 0.0503], ["S", 0.8174, 0.8128, 0.9936], ["S", 0.8159, 0.8126, 0.1084], ["W", 0.3167, 0.4793, 0.0504], ["S", 0.9833, 0.1456, 0.993], ["S", 0.984, 0.1467, 0.1079], ["W", 0.4839, 0.8131, 0.0507], ["S", 0.1502, 0.48, 0.993], ["S", 0.1497, 0.478, 0.1078], ["W", 0.4831, 0.3126, 0.0507], ["S", 0.1503, 0.9773, 0.994], ["S", 0.1503, 0.9798, 0.1083], ["W", 0.6496, 0.646, 0.0507], ["S", 0.3164, 0.312, 0.9929], ["S", 0.3157, 0.312, 0.1074], ["W", 0.8166, 0.9793, 0.0507], ["S", 0.4836, 0.6461, 0.9928], ["S", 0.4828, 0.6466, 0.1076], ["W", 0.6493, 0.1448, 0.0504], ["S", 0.3174, 0.8123, 0.994], ["S", 0.3168, 0.8119, 0.1088], ["W", 0.8156, 0.479, 0.0509], ["S", 0.4824, 0.1453, 0.9933], ["S", 0.4836, 0.1466, 0.1083], ["W", 0.9828, 0.8118, 0.0513], ["S", 0.6499, 0.4797, 0.9932], ["S", 0.649, 0.4795, 0.1083], ["W", 0.9833, 0.3124, 0.0502], ["S", 0.6506, 0.979, 0.9929], ["S", 0.6505, 0.9797, 0.1082], ["O", 0.0094, 0.6212, 0.7214], ["O", 0.7212, 0.4388, 0.6028], ["O", 0.1577, 0.055, 0.7518], ["O", 0.3943, 0.4848, 0.7259], ["O", 0.9079, 0.7998, 0.4795], ["O", 0.1053, 0.4968, 0.4743], ["Zr", 0.6139, 0.3882, 0.3981], ["Zr", 0.3068, 0.4629, 0.7921], ["Ge", 0.382, 0.5724, 0.238], ["Ge", 0.7481, 0.9253, 0.6592], ["Zr", 0.1985, 0.2048, 0.5301], ["O", 0.6625, 0.6259, 0.5418], ["O", 0.0228, 0.0885, 0.4937], ["Ge", 0.7684, 0.8333, 0.7651], ["O", 0.4155, 0.2941, 0.652], ["O", 0.4195, 0.5929, 0.846], ["Ge", 0.2716, 0.0075, 0.7289], ["O", 0.4321, 0.2589, 0.2469], ["O", 0.2645, 0.8531, 0.7553], ["O", 0.9115, 0.4094, 0.6543], ["O", 0.137, 0.5898, 0.5751], ["Zr", 0.3573, 0.4565, 0.3666], ["O", 0.1784, 0.991, 0.3895], ["Ge", 0.9633, 0.6241, 0.3386], ["Ge", 0.1865, 0.6747, 0.7267], ["Zr", 0.5069, 0.396, 0.7168], ["O", 0.4529, 0.0064, 0.5021], ["Ge", 0.1127, 0.9445, 0.329], ["Ge", 0.8951, 0.6884, 0.8299], ["O", 0.6151, 0.2533, 0.3278], ["O", 0.8798, 0.9601, 0.4041], ["O", 0.1705, 0.1102, 0.5937], ["O", 0.4555, 0.8429, 0.5838], ["Zr", 0.5508, 0.4783, 0.6001], ["O", 0.4264, 0.0933, 0.5892], ["O", 0.4311, 0.3206, 0.5524], ["Ge", 0.7731, 0.9858, 0.3636], ["O", 0.336, 0.605, 0.4051], ["O", 0.2263, 0.5709, 0.2189], ["Ge", 0.0624, 0.203, 0.3124], ["O", 0.9044, 0.3176, 0.5518], ["O", 0.3584, 0.4907, 0.294], ["O", 0.1252, 0.6945, 0.3733], ["O", 0.4427, 0.158, 0.7423], ["O", 0.6297, 0.2479, 0.8243], ["O", 0.8044, 0.8434, 0.7019], ["O", 0.0616, 0.0521, 0.8913], ["O", 0.921, 0.408, 0.2089], ["Ge", 0.346, 0.8426, 0.5314], ["O", 0.2155, 0.581, 0.7719], ["O", 0.5699, 0.8649, 0.6764], ["O", 0.5449, 0.4441, 0.3336], ["O", 0.918, 0.5946, 0.5297], ["O", 0.7145, 0.892, 0.4917], ["O", 0.8157, 0.2393, 0.7361], ["Ge", 0.0767, 0.4418, 0.5366], ["O", 0.8736, 0.1038, 0.665], ["O", 0.882, 0.9794, 0.7996], ["Ge", 0.8812, 0.9419, 0.468], ["O", 0.7371, 0.8759, 0.598], ["O", 0.9727, 0.7065, 0.6252], ["O", 0.3224, 0.0742, 0.8385], ["Ge", 0.7963, 0.6286, 0.5003], ["O", 0.16, 0.2969, 0.3629], ["O", 0.4014, 0.9256, 0.3775], ["O", 0.5268, 0.7502, 0.2376], ["Ge", 0.2634, 0.6412, 0.4545], ["O", 0.5976, 0.7995, 0.7775], ["O", 0.6922, 0.176, 0.6245], ["Zr", 0.8481, 0.5499, 0.6699], ["O", 0.3542, 0.7243, 0.3082], ["O", 0.711, 0.4258, 0.733], ["Ge", 0.0521, 0.6911, 0.5729], ["O", 0.6689, 0.8295, 0.8814], ["Zr", 0.5979, 0.7779, 0.5462], ["O", 0.0591, 0.8427, 0.8229], ["Ge", 0.5774, 0.3558, 0.286], ["O", 0.565, 0.0079, 0.2961], ["O", 0.5121, 0.1663, 0.4097], ["O", 0.8158, 0.5013, 0.3669], ["O", 0.1869, 0.3728, 0.5449], ["O", 0.2001, 0.8503, 0.5559], ["O", 0.4264, 0.4817, 0.1951], ["O", 0.3904, 0.7109, 0.506], ["O", 0.2462, 0.7935, 0.4632], ["O", 0.7793, 0.6852, 0.784], ["O", 0.7059, 0.5034, 0.4576], ["O", 0.6968, 0.0778, 0.3897], ["Ge", 0.4632, 0.2118, 0.8072], ["O", 0.319, 0.1342, 0.4892], ["Ge", 0.8229, 0.2312, 0.6718], ["Ge", 0.4657, 0.1711, 0.5307], ["O", 0.4533, 0.3631, 0.7955], ["O", 0.9107, 0.5387, 0.824], ["Zr", 0.0825, 0.0718, 0.8191], ["O", 0.1559, 0.2781, 0.813], ["O", 0.1749, 0.7615, 0.8987], ["O", 0.44, 0.3928, 0.4175], ["O", 0.6481, 0.2667, 0.5237], ["O", 0.2719, 0.6885, 0.67], ["O", 0.8815, 0.0914, 0.3165], ["O", 0.2594, 0.9821, 0.6664], ["O", 0.1263, 0.0876, 0.2954], ["O", 0.4706, 0.6204, 0.6089], ["Zr", 0.2575, 0.863, 0.8385], ["Ge", 0.7516, 0.3056, 0.5772], ["Ge", 0.2705, 0.8016, 0.3362], ["O", 0.9559, 0.7803, 0.3251], ["O", 0.8291, 0.6847, 0.8891], ["Zr", 0.3218, 0.0, 0.4355], ["Ge", 0.4306, 0.7429, 0.6399], ["O", 0.2362, 0.9107, 0.2985], ["O", 0.4344, 0.8594, 0.8432], ["Ge", 0.5644, 0.0869, 0.3558], ["Ge", 0.0659, 0.4661, 0.2493], ["Ge", 0.5342, 0.8357, 0.2928], ["O", 0.0321, 0.5696, 0.2892], ["Zr", 0.7972, 0.368, 0.7827], ["O", 0.0692, 0.3119, 0.2642], ["O", 0.7194, 0.4668, 0.2497], ["Ge", 0.3131, 0.1219, 0.6252], ["O", 0.6453, 0.8246, 0.3373], ["Ge", 0.5296, 0.7721, 0.838], ["O", 0.6454, 0.5458, 0.6681], ["H", 0.4196, 0.3987, 0.211], ["H", 0.7752, 0.4272, 0.2366], ["H", 0.3453, 0.1959, 0.2639], ["H", 0.8985, 0.32, 0.1935], ["H", 0.06, 0.9843, 0.9139], ["H", 0.7698, 0.7277, 0.8893], ["H", 0.0835, 0.7205, 0.9138], ["H", 0.7478, 0.9186, 0.8711]]}, "structure_after_r2scan": {"lattice_angstrom": [[10.97, 0.0, 0.0], [-5.485, 9.5, 0.0], [0.0, 0.0, 27.171]], "sites_fractional": [["W", 0.15, 0.6438, 0.0485], ["S", 0.8158, 0.3105, 0.9902], ["S", 0.8152, 0.3091, 0.1051], ["W", 0.3168, 0.9768, 0.0486], ["S", 0.9822, 0.6432, 0.9912], ["S", 0.9824, 0.643, 0.1062], ["W", 0.1492, 0.1437, 0.0479], ["S", 0.8163, 0.8106, 0.9906], ["S", 0.8154, 0.8103, 0.1062], ["W", 0.3163, 0.4771, 0.0479], ["S", 0.9823, 0.1439, 0.9903], ["S", 0.9831, 0.1442, 0.1059], ["W", 0.4835, 0.8109, 0.0481], ["S", 0.1498, 0.4778, 0.9901], ["S", 0.1497, 0.4764, 0.1057], ["W", 0.4825, 0.3103, 0.048], ["S", 0.1497, 0.9756, 0.9912], ["S", 0.1495, 0.9774, 0.1061], ["W", 0.6493, 0.6436, 0.0481], ["S", 0.3159, 0.3101, 0.99], ["S", 0.3153, 0.3096, 0.1054], ["W", 0.8161, 0.9773, 0.0482], ["S", 0.4831, 0.644, 0.9901], ["S", 0.4827, 0.6448, 0.1053], ["W", 0.6489, 0.143, 0.0478], ["S", 0.3174, 0.8108, 0.991], ["S", 0.3169, 0.8103, 0.1064], ["W", 0.8151, 0.4767, 0.0482], ["S", 0.4822, 0.1431, 0.9902], ["S", 0.4833, 0.1441, 0.1059], ["W", 0.9821, 0.8099, 0.0486], ["S", 0.6491, 0.477, 0.9902], ["S", 0.6486, 0.4767, 0.1061], ["W", 0.9831, 0.3105, 0.0478], ["S", 0.6498, 0.9771, 0.9901], ["S", 0.6496, 0.9773, 0.1059], ["O", 0.0213, 0.6468, 0.7195], ["O", 0.7246, 0.442, 0.6041], ["O", 0.1567, 0.0547, 0.7495], ["O", 0.393, 0.4812, 0.7258], ["O", 0.9062, 0.7994, 0.478], ["O", 0.1043, 0.4947, 0.4758], ["Zr", 0.6095, 0.3868, 0.4011], ["Zr", 0.3027, 0.4609, 0.7914], ["Ge", 0.3841, 0.5758, 0.238], ["Ge", 0.754, 0.9327, 0.6576], ["Zr", 0.2002, 0.2082, 0.5316], ["O", 0.6654, 0.6291, 0.5435], ["O", 0.0233, 0.0872, 0.4957], ["Ge", 0.7669, 0.8282, 0.7624], ["O", 0.4206, 0.2962, 0.6533], ["O", 0.4149, 0.5915, 0.8451], ["Ge", 0.2743, 0.0087, 0.7295], ["O", 0.4456, 0.2697, 0.2473], ["O", 0.2755, 0.8587, 0.7557], ["O", 0.9157, 0.414, 0.6614], ["O", 0.1386, 0.5942, 0.5757], ["Zr", 0.3595, 0.4615, 0.3667], ["O", 0.1692, 0.9879, 0.3919], ["Ge", 0.9598, 0.6168, 0.3414], ["Ge", 0.1921, 0.682, 0.7264], ["Zr", 0.5095, 0.3962, 0.7193], ["O", 0.4496, 0.0065, 0.5027], ["Ge", 0.1026, 0.9378, 0.3314], ["Ge", 0.8965, 0.6821, 0.8247], ["O", 0.607, 0.2523, 0.3313], ["O", 0.8827, 0.9686, 0.4045], ["O", 0.1752, 0.1145, 0.5952], ["O", 0.4575, 0.845, 0.584], ["Zr", 0.555, 0.481, 0.6023], ["O", 0.4307, 0.0977, 0.5894], ["O", 0.4345, 0.3244, 0.5536], ["Ge", 0.7713, 0.9929, 0.3653], ["O", 0.3342, 0.6072, 0.4062], ["O", 0.2273, 0.5736, 0.2205], ["Ge", 0.0605, 0.2042, 0.3135], ["O", 0.9064, 0.3215, 0.5558], ["O", 0.3637, 0.4969, 0.2947], ["O", 0.1219, 0.6933, 0.3769], ["O", 0.4422, 0.161, 0.7446], ["O", 0.6189, 0.2425, 0.8284], ["O", 0.8065, 0.8459, 0.6992], ["O", 0.0513, 0.0372, 0.8879], ["O", 0.9207, 0.4155, 0.2124], ["Ge", 0.3452, 0.8431, 0.5325], ["O", 0.2135, 0.581, 0.7703], ["O", 0.5768, 0.8746, 0.6756], ["O", 0.548, 0.4503, 0.3364], ["O", 0.9219, 0.5991, 0.5295], ["O", 0.7143, 0.8918, 0.4911], ["O", 0.8042, 0.2227, 0.7377], ["Ge", 0.077, 0.4442, 0.5384], ["O", 0.8806, 0.1112, 0.6629], ["O", 0.8794, 0.9727, 0.7976], ["Ge", 0.8824, 0.9439, 0.468], ["O", 0.7404, 0.8833, 0.5963], ["O", 0.9672, 0.7065, 0.6249], ["O", 0.3103, 0.0709, 0.8383], ["Ge", 0.7969, 0.6306, 0.5014], ["O", 0.1654, 0.2981, 0.3631], ["O", 0.3945, 0.9241, 0.3803], ["O", 0.526, 0.7549, 0.2391], ["Ge", 0.2607, 0.641, 0.4557], ["O", 0.5949, 0.79, 0.7755], ["O", 0.6932, 0.1817, 0.6269], ["Zr", 0.8517, 0.5551, 0.6735], ["O", 0.3534, 0.725, 0.3112], ["O", 0.7118, 0.4177, 0.7346], ["Ge", 0.0521, 0.6943, 0.574], ["O", 0.6689, 0.8237, 0.8787], ["Zr", 0.5983, 0.7793, 0.5458], ["O", 0.0601, 0.8364, 0.8179], ["Ge", 0.584, 0.364, 0.2891], ["O", 0.5593, 0.009, 0.2991], ["O", 0.5041, 0.1646, 0.4125], ["O", 0.8143, 0.4942, 0.3709], ["O", 0.1872, 0.3754, 0.5471], ["O", 0.2019, 0.8537, 0.5583], ["O", 0.4318, 0.4881, 0.1955], ["O", 0.3897, 0.7114, 0.5067], ["O", 0.2406, 0.7908, 0.466], ["O", 0.7837, 0.6806, 0.7774], ["O", 0.7008, 0.4995, 0.4613], ["O", 0.688, 0.0752, 0.3934], ["Ge", 0.4554, 0.2113, 0.8099], ["O", 0.319, 0.1378, 0.4902], ["Ge", 0.8243, 0.2331, 0.6737], ["Ge", 0.4668, 0.1742, 0.5307], ["O", 0.454, 0.3661, 0.7973], ["O", 0.9114, 0.5315, 0.8184], ["Zr", 0.0807, 0.0663, 0.8174], ["O", 0.1535, 0.2734, 0.811], ["O", 0.1635, 0.7404, 0.8937], ["O", 0.438, 0.396, 0.4194], ["O", 0.6499, 0.2652, 0.5243], ["O", 0.2778, 0.6924, 0.67], ["O", 0.8786, 0.1104, 0.3205], ["O", 0.2685, 0.9845, 0.6668], ["O", 0.1089, 0.0766, 0.2976], ["O", 0.4766, 0.6254, 0.6101], ["Zr", 0.256, 0.8598, 0.8389], ["Ge", 0.7498, 0.3067, 0.5784], ["Ge", 0.2652, 0.7985, 0.3385], ["O", 0.9492, 0.7711, 0.3279], ["O", 0.8242, 0.6707, 0.8829], ["Zr", 0.3133, 0.9968, 0.4373], ["Ge", 0.437, 0.7484, 0.6405], ["O", 0.2303, 0.9087, 0.3015], ["O", 0.4361, 0.8604, 0.8412], ["Ge", 0.5574, 0.0857, 0.3589], ["Ge", 0.0676, 0.4656, 0.2506], ["Ge", 0.5321, 0.8382, 0.2944], ["O", 0.0376, 0.5641, 0.2945], ["Zr", 0.786, 0.3494, 0.7857], ["O", 0.0752, 0.3125, 0.2641], ["O", 0.735, 0.4814, 0.2582], ["Ge", 0.318, 0.1247, 0.6263], ["O", 0.6483, 0.8313, 0.338], ["Ge", 0.5286, 0.7698, 0.8365], ["O", 0.6479, 0.5472, 0.6707], ["H", 0.4223, 0.4031, 0.2106], ["H", 0.7807, 0.4407, 0.2386], ["H", 0.3634, 0.1894, 0.2613], ["H", 0.9068, 0.347, 0.1873], ["H", 0.0728, 0.0014, 0.9169], ["H", 0.7735, 0.7225, 0.8853], ["H", 0.0774, 0.6935, 0.9126], ["H", 0.7494, 0.9132, 0.8695]]}, "definitions": "The barrier for holes is the channel's valence edge less the insulator's, and that for electrons is the insulator's conduction edge less the channel's. By our own rule, the glass's valence edge passes over one filled level for every 20 anions, which in oxides usually puts it 0.2 to 0.7 eV under the highest, and with nitrogen can put it further. Its conduction edge passes over up to as many empty levels that are spread over fewer than ten atoms.", "run_times": ["r²SCAN and HSE06 on the channel in our DFT code, 2 runs (3 to 12 atoms): 22 to 28 s each on 16 vCPUs (AMD EPYC, Intel Xeon).", "melt, quench and vibrations of the glass with PET-MAD, 6 runs (111 atoms): 2,036 to 2,471 s each on 4 vCPUs (AMD EPYC).", "r²SCAN relaxation of the glass in our DFT code, 6 runs (111 atoms): 193 to 718 s each on 16 vCPUs (AMD EPYC, Intel Xeon).", "levels of the glass in our DFT code, once with HSE06 and twice with dielectric-dependent PBE0, 6 runs (111 atoms): 294 to 1,999 s each on 16 vCPUs (AMD EPYC, Intel Xeon).", "melt and quench of the film with PET-MAD, 16 runs (132 atoms): 1,070 to 3,386 s each on 4 vCPUs (AMD EPYC, Intel Xeon).", "relaxation of the sheet on the film with PET-MAD and D3, 16 runs (168 atoms): 428 to 633 s each on 4 vCPUs (AMD EPYC).", "r²SCAN+rVV10 relaxation of the stack in our DFT code, 16 runs (168 atoms): 68 to 297 s each on 16 vCPUs (AMD EPYC, Intel Xeon)."]}